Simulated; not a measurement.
{"formula": "Pb2P2O7", "space_group": "P-1", "property": "band gap under pressure", "method": {"name": "r²SCAN, from cells of slightly less and more volume with the shape and atoms relaxed, at 0 K", "program": "dft", "known_error": "In our tests of r²SCAN on nine mostly stiff crystals without moments, the gap's dE/d ln V was on average 1.0 eV from the measured one and its dE/dP 7 meV per GPa, though a soft crystal's error per GPa can be many times that."}, "notes": ["The slopes leave out spin–orbit coupling, which can change them.", "The remaining notes are on the crystal's structure and ground state.", "The gap in r²SCAN is typically 20 to 30% too narrow, by our tests.", "With spin–orbit coupling a gap in r²SCAN is usually too narrow, so it needn't be nearer the real one than the gap without."], "caution": "The crystal's structure or ground state is in some doubt; see the notes after the results.", "structure": {"cell": {"a": 6.973, "b": 6.999, "c": 12.829, "alpha": 83.16, "beta": 89.39, "gamma": 89.67}, "sites": [["Pb", "2i", 0.091, 0.31, 0.1453], ["Pb", "2i", 0.2467, 0.702, 0.3504], ["Pb", "2i", 0.3252, 0.2885, 0.8589], ["Pb", "2i", 0.3496, 0.8757, 0.6328], ["P", "2i", 0.1677, 0.8013, 0.0855], ["P", "2i", 0.1844, 0.1987, 0.4102], ["P", "2i", 0.2321, 0.3956, 0.5984], ["P", "2i", 0.4208, 0.7912, 0.8997], ["O", "2i", 0.008, 0.6819, 0.0434], ["O", "2i", 0.0102, 0.1336, 0.3558], ["O", "2i", 0.0879, 0.9663, 0.1379], ["O", "2i", 0.089, 0.4199, 0.6858], ["O", "2i", 0.1097, 0.2871, 0.5149], ["O", "2i", 0.2937, 0.8935, 0.9852], ["O", "2i", 0.2914, 0.6443, 0.8566], ["O", "2i", 0.2999, 0.3544, 0.3437], ["O", "2i", 0.3039, 0.6685, 0.154], ["O", "2i", 0.3013, 0.5835, 0.5387], ["O", "2i", 0.3173, 0.0297, 0.4489], ["O", "2i", 0.3947, 0.2599, 0.6383], ["O", "2i", 0.4039, 0.2989, 0.0433], ["O", "2i", 0.4703, 0.9571, 0.8175]], "relaxed_in": "r²SCAN", "starting_structure": "a measured one from the Crystallography Open Database"}, "values": {"gap_slope_with_pressure_meV_per_GPa": 78.2, "gap_slope_with_log_volume_eV": -3.63, "least_direct_gap_slope_with_log_volume_eV": -4.16, "hydrostatic_bulk_modulus_GPa": 46.4}, "ground_state": {"method": "r²SCAN", "program": "dft", "energy_above_hull_meV_per_atom": 0, "band_gap_eV": 4.3, "band_gap_with_spin_orbit_eV": 3.93, "magnetic_order": "none"}, "notes_on_the_results": {"notes": ["With 2% less and more volume (steps of 0.02 in ln V), and the shape and atoms relaxed, the pressure changes by +0.99 and −0.86 GPa, which is a bulk modulus of 46.4 GPa. Each 1% of volume changes a by 0.25%, b by 0.38% and c by 0.34%, and the angles too.", "The r²SCAN gap changes by +69 meV when squeezed and by −76 meV when stretched, so dE/d ln V is −3.63 eV and dE/dP is 78.2 meV per GPa.", "The least direct gap changes by +84 meV when squeezed and by −82 meV when stretched, so its dE/d ln V is −4.16 eV and its dE/dP is 89.6 meV per GPa.", "The remaining notes are on the crystal's structure and ground state.", "The ground state's band edges weren't searched for again with spin–orbit coupling, so its gap with that may be too wide."]}, "run_times": {"this_property": ["r²SCAN relaxation in a fixed cell, 11 runs (44 atoms, 72 k-points): from 29 s (1 step) to 2.8 min (5 steps) on 16 vCPUs, summing to 16 min.", "r²SCAN single point with band energies, 3 runs (44 atoms, 16 k-points): from 15 s (bands at 51 k-points) to 19 s (bands at 39 k-points) on 16 vCPUs (AMD EPYC), summing to 51 s.", "Together these used 4.4 vCPU-hours."]}}